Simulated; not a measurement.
{"material": "amorphous SiO₂/largely crystalline HfO₂ with an oxide layer of 50% B and 50% V", "family": "dipole layers between amorphous silica and largely crystalline hafnia", "design": {"dopant": "B", "codopant": "V", "share": 50}, "added_cations_1e14_per_cm2": {"B": 3.63, "V": 3.63}, "method": "Learned potentials made this structure. NEP89 quenched the two films, and PET-MAD relaxed them, and then, with every mass set to 25 u, melted the middle of the stack at 5000 K, held it at 3200 K for 4.5 ps, cooled it to 1400 K in 9 ps and then to 100 K, and relaxed it. r²SCAN at 500 eV (PAW, Γ point, dipole correction) then relaxed it for up to 12 steps, towards 0.12 eV/Å. Atoms tagged 0 stayed where the potentials put them, and those tagged 2 moved as one body. The undoped stacks' and crystalline oxides' values were calculated beforehand in the DFT code, with the same PAW files. A threshold shift is the vacuum step of a blank, which is the same stack with a layer of HfO₂, less this stack's.", "check_against_measurements": "This method missed its check: for six elements, differences between mean shifts were 0.32 V off, where 0.25 was allowed and predicting no change gives 0.44. That supports a large change's direction, and not its size. The other quantities are unchecked. No measured shift was compared for B. No measured shift was compared for V.", "limits": "There is no silicon channel, gate metal or fixed charge, and the layer was put at the interface by hand. The potentials have no explicit long-range electrostatics. PET-MAD's energies favour large dipoles more than r²SCAN's do, so it probably exaggerates differences between layers. The slab's free faces can set its gap. The melt's height is fixed by an assumed volume for each oxide, which the added thickness mostly repeats.", "note": "This is one small glass. Its step scatters from glass to glass by 0.6 to 1.2 V, depending on the layer, so only the mean of many is a prediction. A state's shares are as the DFT code divides it among the atoms, and another division would give other shares.", "zero_of_the_shifts": "The blank only adds HfO₂ to HfO₂, which should shift nothing, yet its vacuum step lies 0.26 ± 0.05 V from that of the stack with no layer, for an unknown cause. So the zero of these shifts is unsure by about that much, and those from the blank were mostly more negative than the measured ones. This layer's mean shift is negative from the blank and positive from the stack with no layer, so the calculation doesn't show which way it moves a threshold.", "threshold_shift_of_all_cells_V": {"mean": -0.164, "standard_error": 0.074, "cells": 119, "mean_from_the_stack_with_no_layer": 0.111}, "r2SCAN": {"vacuum_step_hafnia_less_silica_eV": -1.645, "slab_gap_eV": 2.982, "highest_filled_state_shares": {"O": 0.95, "Si": 0.0, "Hf": 0.04, "V": 0.01, "B": 0.0}, "lowest_empty_state_shares": {"O": 0.27, "Si": 0.0, "Hf": 0.02, "V": 0.7, "B": 0.01}, "threshold_shift_V": 0.026, "largest_force_left_eV_per_angstrom": 0.093, "dopants": {"B": {"effective_coordination_number": 3.0, "oxygen_bond_angstrom": 1.369, "share_of_its_oxygens_on_Si": 0.58, "share_of_its_oxygens_on_Hf": 0.0}, "V": {"effective_coordination_number": 3.79, "oxygen_bond_angstrom": 1.707, "share_of_its_oxygens_on_Si": 0.0, "share_of_its_oxygens_on_Hf": 0.69}}, "Si_O_Si_bridges": 44, "oxygens_on_one_Si": 8, "O_O_bonds": 0}, "structure_from_the_learned_potentials": {"cell_angstrom": [10.5, 10.5, 30.0], "elements": "O O O O O O Si Si O Si Si O Si Si O O O Si O O O O O Si O Si O O O O O O Si O O Si Si Si O Si O O O O Si O O O Si O O Si Si Si O Si O O O Si O Si O O O Si O O O Si O O O Hf O Hf O O Hf O O O O O Hf Hf O O O O O O Hf O Hf O O O O Hf O O O O O O Hf Hf Hf Hf O O Hf O O O Hf Hf O O O Hf O O O Hf Hf Hf O Hf O O O Hf Hf O O Hf O O O O O Hf V O B V B B O O O O O O O O O O O B O O O V V O", "tags": "010010110101110000001111100001100101110110010101000011100010001111111111211221122212122212112112111122211112121122222122212122222121121112112111111111111111111111111111", "positions_angstrom": [[6.141, 8.973, 7.736], [10.101, 5.634, 11.193], [9.391, 1.949, 9.496], [10.166, 5.298, 6.69], [0.748, 7.736, 10.288], [6.963, 2.756, 8.849], [8.392, 3.209, 9.629], [2.683, 7.12, 12.759], [1.742, 6.793, 5.918], [4.512, 8.453, 10.752], [8.683, 5.002, 7.296], [8.906, 0.394, 11.63], [9.523, 4.464, 12.158], [4.252, 9.521, 13.445], [5.403, 3.307, 6.891], [3.148, 7.397, 8.095], [1.824, 9.548, 8.419], [3.17, 6.574, 6.69], [3.683, 3.306, 8.868], [4.172, 9.455, 9.485], [5.236, 9.896, 14.654], [0.35, 3.98, 12.968], [6.603, 6.56, 14.013], [3.437, 3.454, 10.441], [3.258, 7.547, 11.296], [0.199, 6.823, 6.44], [8.494, 9.266, 7.012], [4.538, 7.1, 5.962], [6.724, 8.22, 5.441], [1.991, 3.927, 11.003], [2.724, 2.909, 13.345], [7.877, 6.436, 7.075], [0.592, 8.653, 9.006], [4.371, 4.672, 10.986], [10.077, 9.801, 9.489], [9.035, 0.413, 9.998], [0.012, 7.133, 11.567], [6.521, 0.258, 15.192], [7.638, 0.006, 9.25], [6.939, 5.214, 13.162], [3.24, 0.279, 13.164], [3.407, 5.007, 6.942], [8.854, 4.558, 8.87], [9.234, 7.81, 12.309], [5.357, 8.448, 6.379], [8.53, 4.987, 13.303], [4.016, 9.436, 6.721], [1.194, 3.249, 19.62], [8.147, 7.855, 6.23], [7.968, 3.675, 6.611], [6.979, 1.038, 6.903], [7.304, 10.127, 7.724], [3.69, 1.768, 12.706], [5.496, 5.681, 10.397], [5.541, 7.297, 10.309], [4.506, 4.257, 7.857], [0.11, 7.644, 7.842], [5.345, 5.358, 8.771], [7.622, 0.046, 13.993], [3.329, 9.028, 8.169], [9.567, 7.525, 5.462], [6.842, 2.643, 7.239], [8.584, 3.497, 11.226], [2.697, 5.517, 13.078], [5.045, 9.3, 12.025], [9.036, 0.257, 13.247], [3.705, 1.994, 11.095], [3.426, 8.141, 13.789], [6.634, 5.409, 11.558], [1.925, 4.132, 12.632], [1.099, 7.392, 12.742], [1.111, 1.297, 15.607], [10.317, 3.63, 24.557], [3.519, 9.383, 19.096], [10.254, 7.966, 20.547], [10.315, 10.321, 23.032], [5.066, 9.202, 22.745], [5.605, 5.819, 18.801], [5.197, 6.879, 20.489], [5.065, 6.48, 22.546], [5.066, 3.951, 22.735], [6.813, 3.631, 24.555], [3.27, 2.589, 20.756], [8.565, 9.206, 22.739], [5.054, 1.678, 20.418], [6.815, 5.069, 23.026], [10.318, 6.437, 24.497], [10.313, 1.187, 24.509], [6.843, 2.652, 20.652], [1.564, 9.201, 22.74], [6.795, 5.307, 20.929], [3.38, 5.362, 20.814], [1.564, 7.728, 24.129], [5.037, 0.387, 18.91], [3.056, 4.091, 19.233], [8.566, 3.956, 22.743], [8.346, 8.399, 18.946], [0.95, 0.651, 18.57], [10.051, 8.802, 16.996], [6.748, 9.674, 18.615], [5.073, 1.23, 22.548], [8.565, 6.483, 22.543], [3.312, 8.877, 24.559], [6.864, 0.096, 20.719], [1.614, 8.563, 19.014], [3.155, 0.09, 20.731], [6.874, 4.12, 19.18], [1.565, 2.482, 24.134], [8.46, 6.876, 20.463], [5.065, 7.73, 24.132], [10.29, 5.429, 20.852], [9.809, 7.301, 14.61], [10.318, 5.067, 23.026], [3.316, 6.434, 24.501], [1.57, 6.478, 22.543], [10.314, 8.878, 24.556], [3.315, 10.315, 23.031], [10.205, 9.344, 19.003], [6.815, 6.437, 24.5], [6.816, 8.879, 24.558], [8.566, 1.235, 22.548], [1.59, 1.481, 20.463], [1.567, 3.948, 22.739], [5.21, 8.346, 18.78], [3.317, 3.628, 24.556], [3.316, 5.067, 23.026], [8.564, 7.733, 24.128], [5.067, 2.483, 24.13], [3.318, 1.186, 24.5], [8.435, 1.385, 20.538], [1.561, 1.228, 22.551], [6.795, 7.892, 20.911], [3.534, 4.938, 17.336], [6.816, 10.321, 23.033], [10.303, 4.659, 18.863], [10.31, 0.303, 20.852], [7.469, 2.655, 17.648], [8.566, 2.483, 24.134], [5.294, 6.907, 15.956], [8.698, 0.461, 18.703], [6.82, 1.188, 24.508], [10.135, 3.314, 17.273], [9.304, 1.159, 16.139], [1.59, 6.944, 20.436], [9.399, 7.385, 16.302], [3.43, 7.913, 20.597], [9.675, 8.197, 13.573], [9.005, 2.091, 17.62], [6.529, 6.923, 15.336], [10.305, 1.325, 15.198], [1.586, 5.674, 18.912], [6.16, 4.449, 16.752], [6.242, 3.956, 13.91], [9.92, 1.474, 13.889], [4.991, 3.313, 19.149], [8.421, 5.504, 18.946], [10.058, 6.104, 17.09], [5.22, 1.994, 13.143], [9.935, 9.506, 13.772], [7.607, 7.31, 16.102], [6.308, 1.896, 15.196], [5.938, 2.639, 14.109], [2.813, 2.309, 17.723], [2.979, 10.178, 17.184], [6.812, 10.198, 16.687], [1.976, 1.022, 17.153], [5.075, 5.58, 17.113], [9.121, 2.959, 19.509]]}, "structure_after_r2SCAN": {"cell_angstrom": [10.5, 10.5, 30.0], "elements": "O O O O O O Si Si O Si Si O Si Si O O O Si O O O O O Si O Si O O O O O O Si O O Si Si Si O Si O O O O Si O O O Si O O Si Si Si O Si O O O Si O Si O O O Si O O O Si O O O Hf O Hf O O Hf O O O O O Hf Hf O O O O O O Hf O Hf O O O O Hf O O O O O O Hf Hf Hf Hf O O Hf O O O Hf Hf O O O Hf O O O Hf Hf Hf O Hf O O O Hf Hf O O Hf O O O O O Hf V O B V B B O O O O O O O O O O O B O O O V V O", "tags": "010010110101110000001111100001100101110110010101000011100010001111111111211221122212122212112112111122211112121122222122212122222121121112112111111111111111111111111111", "positions_angstrom": [[6.141, 8.973, 7.736], [9.784, 5.784, 11.226], [9.391, 1.949, 9.496], [10.166, 5.298, 6.69], [0.712, 7.701, 10.267], [6.963, 2.756, 8.849], [8.385, 3.209, 9.629], [2.529, 7.177, 12.737], [1.742, 6.793, 5.918], [4.424, 8.464, 10.771], [8.683, 5.002, 7.296], [8.697, 0.489, 11.572], [9.354, 4.546, 12.175], [4.035, 9.603, 13.406], [5.403, 3.307, 6.891], [3.148, 7.397, 8.095], [1.824, 9.548, 8.419], [3.17, 6.574, 6.69], [3.683, 3.306, 8.868], [4.172, 9.455, 9.485], [4.974, 10.04, 14.62], [0.232, 4.151, 12.934], [6.389, 6.657, 13.859], [3.316, 3.516, 10.408], [3.139, 7.588, 11.284], [0.199, 6.823, 6.44], [8.494, 9.266, 7.012], [4.538, 7.1, 5.962], [6.724, 8.22, 5.441], [1.885, 4.067, 10.955], [2.545, 2.971, 13.291], [7.877, 6.436, 7.075], [0.592, 8.653, 9.006], [4.296, 4.687, 10.976], [10.077, 9.801, 9.489], [9.02, 0.419, 9.983], [-0.138, 7.234, 11.534], [6.25, 0.411, 15.148], [7.638, 0.006, 9.25], [6.771, 5.266, 13.118], [3.015, 0.337, 13.068], [3.407, 5.007, 6.942], [8.854, 4.558, 8.87], [9.173, 8.147, 12.14], [5.357, 8.448, 6.379], [8.341, 4.969, 13.352], [4.016, 9.436, 6.721], [0.684, 3.845, 19.363], [8.147, 7.855, 6.23], [7.968, 3.675, 6.611], [6.979, 1.038, 6.903], [7.304, 10.127, 7.724], [3.48, 1.82, 12.629], [5.43, 5.685, 10.387], [5.45, 7.302, 10.353], [4.506, 4.257, 7.857], [0.11, 7.644, 7.842], [5.345, 5.358, 8.771], [7.383, 0.132, 13.977], [3.329, 9.028, 8.169], [9.567, 7.525, 5.462], [6.842, 2.643, 7.239], [8.525, 3.512, 11.223], [2.617, 5.583, 13.075], [4.905, 9.336, 12.044], [8.753, 0.474, 13.182], [3.453, 2.027, 11.026], [3.199, 8.244, 13.758], [6.594, 5.4, 11.497], [1.805, 4.238, 12.593], [0.936, 7.379, 12.734], [0.618, 1.924, 15.44], [9.78, 4.3, 24.318], [2.982, 9.981, 18.86], [9.738, 8.583, 20.337], [9.779, 10.991, 22.793], [4.529, 9.872, 22.506], [5.058, 6.39, 18.538], [4.61, 7.458, 20.217], [4.528, 7.15, 22.306], [4.53, 4.621, 22.496], [6.277, 4.301, 24.316], [2.742, 3.21, 20.525], [8.029, 9.876, 22.5], [4.525, 2.28, 20.175], [6.279, 5.739, 22.786], [9.781, 7.107, 24.258], [9.777, 1.857, 24.27], [6.322, 3.256, 20.395], [1.028, 9.871, 22.501], [6.254, 5.975, 20.683], [2.881, 5.989, 20.577], [1.028, 8.398, 23.89], [4.554, 0.903, 18.738], [2.537, 4.689, 18.995], [8.03, 4.626, 22.504], [7.927, 8.888, 18.665], [0.43, 1.252, 18.322], [9.611, 9.323, 16.746], [6.218, 10.057, 18.628], [4.536, 1.9, 22.309], [8.029, 7.153, 22.304], [2.776, 9.547, 24.32], [6.341, 0.704, 20.563], [1.094, 9.148, 18.77], [2.615, 0.718, 20.494], [6.339, 4.7, 18.918], [1.029, 3.152, 23.895], [7.95, 7.448, 20.195], [4.528, 8.4, 23.893], [9.748, 6.054, 20.605], [9.525, 7.632, 14.454], [9.781, 5.737, 22.787], [2.779, 7.104, 24.262], [1.033, 7.148, 22.304], [9.777, 9.548, 24.317], [2.779, 10.985, 22.792], [9.696, 9.919, 18.752], [6.278, 7.107, 24.261], [6.279, 9.549, 24.319], [8.03, 1.905, 22.309], [1.069, 2.086, 20.228], [1.031, 4.619, 22.5], [4.57, 8.853, 18.49], [2.78, 4.298, 24.317], [2.78, 5.737, 22.787], [8.028, 8.403, 23.888], [4.53, 3.153, 23.891], [2.781, 1.856, 24.261], [7.917, 1.983, 20.305], [1.025, 1.898, 22.312], [6.235, 8.579, 20.422], [3.026, 5.473, 17.049], [6.279, 10.991, 22.794], [9.797, 5.226, 18.634], [9.799, 0.929, 20.642], [6.933, 3.115, 17.517], [8.029, 3.153, 23.895], [4.961, 7.286, 15.642], [8.208, 1.0, 18.537], [6.283, 1.858, 24.269], [9.545, 3.896, 17.039], [8.823, 1.646, 15.995], [1.063, 7.567, 20.198], [9.02, 7.866, 16.102], [2.889, 8.547, 20.405], [9.526, 8.536, 13.421], [8.492, 2.628, 17.437], [6.234, 7.203, 15.103], [9.812, 1.828, 15.054], [1.093, 6.263, 18.702], [5.699, 4.915, 16.624], [5.949, 4.077, 13.827], [9.435, 1.839, 13.739], [4.462, 3.903, 18.928], [7.898, 6.058, 18.706], [9.659, 6.621, 16.953], [5.018, 2.075, 13.016], [9.804, 9.833, 13.673], [7.257, 7.71, 15.863], [6.036, 2.045, 15.106], [5.68, 2.752, 14.001], [2.339, 2.88, 17.567], [2.479, 10.754, 16.948], [6.461, 10.455, 16.672], [1.503, 1.614, 16.944], [4.586, 6.069, 16.854], [8.641, 3.537, 19.307]]}, "run_times": ["melt and quench of 2 cells with the learned potential PET-MAD, 64 runs (168 atoms): 3,073 to 8,856 s each on 4 vCPUs (AMD EPYC, Intel Xeon).", "r²SCAN relaxation, 128 runs (168 atoms): 133 to 904 s each on 16 vCPUs (AMD EPYC, Intel Xeon).", "HSE06 single point, 4 runs (168 atoms): 426 to 1,150 s each on 16 vCPUs (AMD EPYC, Intel Xeon)."]}